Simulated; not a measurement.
{"formula": "AgInS2", "space_group": "I-42d", "property": "point defect", "of": {"defect": "interstitial In"}, "method": {"name": "HSE06 supercell at one k-point, with the atoms relaxed from where r²SCAN left them after a search in PBEsol, and corrected for its size, with r²SCAN's changes of energy in a larger supercell of 96 atoms", "program": "VASP 6.6.1, with our DFT code for the band gap and the permittivities, and pydefect 0.10.1 for the correction", "known_error": "This sort of defect wasn't checked systematically, but donors' levels deeper than 0.1 eV were 0.3 eV from measured ones on average, and anion vacancies' 0.5 eV; those tests had no larger supercell and no relaxation in the hybrid."}, "notes": ["Charges from +3 to +1 were calculated, in a supercell of 48 atoms whose images lie 10.9 Å apart. There, at one mean-value k-point, away from Γ, VASP relaxed 13 defect structures with PBEsol, and then, with r²SCAN, the best at each charge that the defect held. A relaxation stops, often at its first step in the second functional, once it is predicted to gain under 4 meV more in the first or 8 meV in the second, and that gain is counted. One that runs out of steps may have up to 50 meV left. The size correction (after Kumagai and Oba) uses a static permittivity of 9.5 to 10.1 by axis.", "Each charge's spin was chosen at a k-point that splits degenerate levels, and in PBEsol unless another came close there, so a higher one may be the true one. Only its likeliest places were calculated, so a lower one may have been missed. Only the nearest neighbours are listed, so longer bonds may be left out.", "The remaining notes are on the crystal's structure and ground state.", "r²SCAN puts Cu's and Ag's filled d levels too high, so such a compound's gap is typically 0.6 to 1.1 eV too narrow, and can close."], "caution": "Some of these results are doubtful; see the notes after them.", "structure": {"cell": {"a": 5.897, "c": 11.328}, "sites": [["Ag", "4a", 0, 0, 0], ["In", "4b", 0, 0, 0.5], ["S", "8d", 0.2618, 0.25, 0.125]], "relaxed_in": "r²SCAN", "starting_structure": "a measured one from the Crystallography Open Database"}, "values": {"host_band_gap_eV": 1.53, "stable_charges": null, "transition_levels": [{"charges": "+3/+1", "above_valence_band_eV": 0.57, "below_conduction_band_eV": 0.96}, {"charges": "+1/0", "above_valence_band_eV": null, "below_conduction_band_eV": null}]}, "ground_state": {"method": "r²SCAN", "program": "our DFT code", "energy_above_hull_meV_per_atom": 0, "magnetic_order": "none"}, "notes_on_the_results": {"notes": ["VASP then relaxed the perfect cell and three of the defect's structures in HSE06, on the same lattice. The perfect cell's atoms moved by up to 0.02 Å, which gained 0.03 eV, and the defect's structures were given the same moves beforehand. The valence-band top is the perfect cell's highest level, moved by r²SCAN's step from its k-point to the true top. The gap of 1.53 eV is HSE06's by our DFT code on r²SCAN's structure, plus the 0.06 eV by which relaxing widened it at the cell's k-point.", "The study in r²SCAN has these doubts. No charge more negative than +1 was calculated. The defect may rearrange again to take more carriers, so which of those are stable isn't known. The hybrid started only from its structures, so a level beside a charge of 0 isn't settled here either.", "With r²SCAN, VASP also relaxed the states that are stable or nearly so in a larger supercell, of 96 atoms whose images lie 13.7 Å apart, and corrected them likewise. That changed their energies by −0.05 eV at +3, +0.02 eV at +2 and +0.01 eV at +1. HSE06 wasn't run in that cell, and its energies at those charges are given the same changes.", "As the Fermi level rises through the gap, the defect's charge seems to go from +3 to +1, then 0. (+3/+1) lies 0.57 eV above the valence-band top and 0.96 eV below the conduction-band bottom. It takes more than one electron at once (negative U), and there the charge +2 lies 0.14 eV higher. (+1/0) is shallow: no supercell had that charge, and a hydrogen-like model with a calculated band mass of 0.15 free-electron masses binds it by roughly 0.022 eV. No negative state was found to be stable in the gap.", "Counting from the valence-band top, the study from r²SCAN's energies, in HSE06's gap of 1.47 eV on r²SCAN's structure, has (+3/+1) at 0.44 eV; (+1/0) shallow, about 0.022 eV from the conduction-band bottom by a hydrogen-like model. Not all of that study's levels are settled.", "At a charge of +3, it has 4 S at 2.43 to 2.54 Å and 1 Ag at 2.93 Å, and one Ag atom has moved 0.8 Å away from it. At a charge of +1, it has 2 S at 2.56 to 2.75 Å and 2 Ag at 2.86 to 2.93 Å, and one Ag atom has moved 1.4 Å away from it.", "The defect's own relaxation in HSE06 gained 0.04 eV at +3, 0.02 eV at +2 and 0.01 eV at +1.", "The following capture's numbers are only for information, and aren't settled, since one of its two states isn't counted as stable. At a charge of +3 the defect can capture an electron from the conduction-band bottom, which frees 0.82 eV. The atoms then rearrange, by 62.6 amu^½ Å in mass-weighted distance, and give 0.53 eV to phonons, so the emission peaks at 0.30 eV. Of that relaxation, 0.04 eV is the correction for the cell's size, mostly for the ions' polarisation beyond it. The motion and its forces are only those within the cell. An atom moves by 1.5 Å or more, so that distance is too long if a like site lies nearer. By the forces that set off that motion, the phonons' mean energy is 22 meV, and so the Huang–Rhys factor is 24. That makes the band 0.25 eV wide at half its height in the cold, and 0.40 eV at 300 K. The two states' parabolas cross 0.04 eV up, which is the classical barrier to capture without light. Any error in HSE06's gap passes into these energies. This capture is at the level (+3/+2), 0.70 eV above the valence-band top and 0.82 eV below the conduction-band bottom. That isn't among the levels above, since the state at a charge of +2 misses being stable by 0.14 eV where it comes nearest. In that state, with one unpaired electron and 39% of the atoms' spin on one In, it has 2 S at 2.49 to 2.61 Å and 2 Ag at 2.83 to 2.89 Å, and one Ag atom has moved 1.4 Å away from it.", "No run was made at a charge of 0, so a deeper state there isn't ruled out. No run was made at a negative charge, since the search stops where PBEsol shows no level of the defect's own for more electrons, so such a state isn't ruled out."]}, "run_times": {"this_property": ["Our DFT code, r²SCAN single point (8 atoms, 75 k-points): 8 s on 4 vCPUs (Intel Xeon).", "Our DFT code, HSE06 single point with band energies (8 atoms, 75 k-points, bands at 2 k-points): 42 s on 16 vCPUs (AMD EPYC).", "Our DFT code, r²SCAN single point with band energies (8 atoms, 5×5×5 k-mesh, bands at 4 k-points): 10 s on 4 vCPUs (AMD EPYC).", "Our DFT code, r²SCAN DFPT Γ-point phonons, permittivity and Born charges with their ground state (8 atoms, 147 k-points, further k-points of its own for the field's response): 46 s on 16 vCPUs (Intel Xeon).", "pydefect, finite-size charge corrections, 24 runs: 1 to 3 s each on 4 vCPUs, summing to 49 s.", "Its runs, timed or not, include those on the perfect crystal, and the semilocal search for the defect's structures."]}}